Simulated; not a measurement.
{"formula": "NaPN2", "space_group": "I-42d", "property": "spin–orbit splittings at the band edges", "method": {"name": "r²SCAN with spin–orbit coupling", "program": "dft", "known_error": "In our tests on 11 semiconductors with no atom heavier than tellurium, r²SCAN's split-off energies were typically 5% under the measured ones (in Carrier and Wei, arXiv:cond-mat/0403409), while its gaps are usually too narrow, and its spin splittings have had only one test against measurement (Sakano et al., arXiv:1205.3005)."}, "notes": ["The bands, and so the gap, were made self-consistent with spin–orbit coupling, with no atom moved.", "Coordinates of k are in the reciprocal axes of the conventional cell.", "The remaining notes are on the crystal's structure and ground state.", "The measured crystal that matches it was made under high pressure, and may be only metastable at normal pressure.", "The gap in r²SCAN is typically 20 to 30% too narrow, by our tests."], "structure": {"cell": {"a": 4.959, "c": 6.983}, "sites": [["Na", "4a", 0, 0, 0], ["P", "4b", 0, 0, 0.5], ["N", "8d", 0.3741, 0.25, 0.125]], "relaxed_in": "r²SCAN", "starting_structure": "a measured one from the Crystallography Open Database"}, "values": {"r²SCAN_gap_without_the_coupling_eV": 5.3, "r²SCAN_gap_with_the_coupling_eV": 5.3, "valence_top_at": "near k = (0.38, 0.38, 0)", "conduction_bottom_at": "Γ", "valence_spin_splitting_meV": 2, "conduction_spin_splitting_meV": 0, "conduction_spin_splitting_coefficient_α_eV_Å": "under 0.05"}, "ground_state": {"method": "r²SCAN", "program": "dft", "energy_above_hull_meV_per_atom": 0, "magnetic_order": "none"}, "notes_on_the_results": {"notes": ["Without the coupling, neither edge is a threefold level that lies clear of the other bands, so no split-off energy is given.", "Spins at the valence edge: the band's two branches lie 2.2 meV apart. The edge is a valley away from the k-points at which time reversal makes them meet, so it has no linear coefficient.", "Spins at the conduction edge: the band's two branches lie within 1 meV of each other. Near Γ they have no splitting that is linear in k, or one with a coefficient under 0.05 eV Å."]}, "run_times": {"this_property": ["r²SCAN+SOC single point with band energies (8 atoms, 5×5×5 k-mesh, with a search for the band edges over many further k-points): 8 s on 16 vCPUs (AMD EPYC)."]}}